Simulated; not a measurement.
{"formula": "InSbTe3", "space_group": "R3m", "property": "phonon spectrum", "method": {"name": "harmonic phonons by finite displacements in r²SCAN+rVV10", "program": "The DFT code for the forces and phonopy 4.13 for the interpolation, with our own scripts for the force constants and sums", "known_error": "In our tests of r²SCAN on insulators without moments, the highest optical frequency at Γ, without any longitudinal shift, was typically 1.3% from the measured one (91 crystals) and the entropy at 298 K 1.2% (62), with nine in ten within about 6 and 4%, but one soft polar mode was 30% too low."}, "notes": ["The force constants are from frozen waves at 4 distinct wavevectors, on a superlattice that is at least 8 Å across.", "The LO–TO splitting is from Born charges and ε∞ found by perturbation theory with r²SCAN.", "The sums over the modes are given whether or not the crystal survives to each temperature, and leave out anharmonicity and thermal expansion.", "An instability between the calculated wavevectors could be missed, as could a weak one to a uniform strain.", "The Debye temperature is that of a Debye spectrum with the same mean frequency, and can lie far from the usual one, which rests on the sound waves.", "The dispersion's lines are in the reciprocal axes of the conventional cell, and run from Γ up to the wave that doubles the primitive cell. A point with * is interpolated, which is least sure for the lowest branches, and can make a real mode imaginary. At ζ = 0 the longitudinal modes have their shift for that direction. On a superlattice under 10 Å across, a low mode with * can be off by half or more, as one was in our test of HfVGe.", "Wavevectors q are in the reciprocal axes of the conventional cell.", "The values leave out spin–orbit coupling.", "The remaining notes are on the crystal's structure and ground state.", "Without spin–orbit coupling, a narrow gap in r²SCAN+rVV10 of a compound of Sb, Te, Hg or Tl can be too wide as well as too narrow.", "With spin–orbit coupling a gap in r²SCAN+rVV10 is usually too narrow, so it needn't be nearer the real one than the gap without."], "caution": "Some of these results are doubtful; see the notes after them.", "structure": {"cell": {"a": 4.277, "c": 30.417}, "sites": [["In", "3a", 0, 0, 0], ["Sb", "3a", 0, 0, 0.205], ["Te", "3a", 0, 0, 0.3826], ["Te", "3a", 0, 0, 0.604], ["Te", "3a", 0, 0, 0.8165]], "relaxed_in": "r²SCAN+rVV10", "starting_structure": "a calculated one, made by putting other elements into a structure from the Materials Project or the Crystallography Open Database and relaxing it with the learned potential PET-OMat"}, "values": {"has_imaginary_modes": false, "highest_frequency_cm-1": 170, "optical_frequencies_at_gamma_cm-1": [37, 37, 67, 67, 69, 107, 107, 114, 129, 129, 150, 169], "frequencies_at_zone_boundary_cm-1": {"q = (0, 0, 3/2)": [16, 16, 24, 24, 26, 63, 66, 66, 109, 109, 120, 129, 129, 159, 170], "q = (0, 1/2, 1)": [36, 40, 56, 61, 62, 75, 75, 93, 101, 102, 115, 132, 137, 143, 159], "q = (1/2, 0, 1/2)": [37, 39, 57, 59, 67, 73, 77, 94, 99, 101, 115, 132, 134, 143, 159]}, "dispersion_cm-1": {"(ζ, 0, 0)": {"ζ = 0": [0, 0, 0, 37, 39, 67, 69, 94, 107, 114, 123, 129, 149, 150, 169], "ζ = 3/8*": [38, 39, 52, 57, 63, 77, 79, 97, 99, 101, 119, 131, 134, 144, 159], "ζ = 3/4*": [35, 35, 47, 51, 59, 73, 74, 98, 101, 106, 127, 130, 138, 146, 157], "ζ = 9/8*": [23, 24, 36, 39, 44, 64, 67, 93, 106, 113, 119, 129, 141, 152, 164], "ζ = 3/2": [36, 40, 56, 61, 62, 75, 75, 93, 101, 102, 115, 132, 137, 143, 159]}, "(ζ, ζ, 0)": {"ζ = 0": [0, 0, 0, 37, 39, 67, 69, 94, 107, 114, 123, 129, 149, 150, 169], "ζ = 1/6*": [37, 43, 49, 56, 59, 74, 77, 96, 98, 105, 128, 132, 138, 145, 152], "ζ = 1/4*": [36, 52, 54, 62, 65, 77, 88, 92, 100, 102, 120, 130, 137, 141, 147], "ζ = 1/3*": [31, 53, 57, 60, 71, 86, 92, 93, 97, 105, 113, 128, 134, 142, 143], "ζ = 1/2": [36, 40, 56, 61, 62, 75, 75, 93, 101, 102, 115, 132, 137, 143, 159]}, "(0, 0, ζ)": {"ζ = 0": [0, 0, 0, 37, 37, 67, 67, 69, 107, 107, 119, 129, 129, 160, 170], "ζ = 3/8*": [4, 4, 9, 36, 36, 67, 67, 68, 108, 108, 119, 129, 129, 160, 170], "ζ = 3/4*": [8, 8, 18, 32, 32, 66, 67, 67, 108, 108, 119, 129, 129, 159, 170], "ζ = 9/8*": [13, 13, 24, 27, 27, 64, 67, 67, 109, 109, 120, 129, 129, 159, 170], "ζ = 3/2": [16, 16, 24, 24, 26, 63, 66, 66, 109, 109, 120, 129, 129, 159, 170]}}, "density_of_states": {"bin_width_cm-1": 10, "percent_of_modes": [0, 1, 2, 8, 6, 10, 9, 8, 4, 11, 8, 4, 5, 11, 8, 6, 1]}, "mean_frequency_cm-1": 92, "mean_frequency_by_element_cm-1": {"In": 95, "Sb": 92, "Te": 91}, "debye_temperature_of_the_mean_frequency_K": 177, "widest_gap_cm-1": 0, "zero_point_energy_meV_per_atom": 17.1, "vibrational_free_energy_meV_per_atom": {"50 K": 15, "100 K": 7, "200 K": -26, "298 K": -70, "600 K": -250, "1000 K": -549}, "vibrational_entropy_J_per_K_mol_atoms": {"50 K": 9.9, "100 K": 22.5, "200 K": 38.4, "298 K": 48.0, "600 K": 65.3, "1000 K": 78.0}, "isochoric_heat_capacity_J_per_K_mol_atoms": {"50 K": 14.5, "100 K": 21.2, "200 K": 23.9, "298 K": 24.5, "600 K": 24.8, "1000 K": 24.9}, "isochoric_specific_heat_at_298_K_J_per_g_K": 0.198, "mean_on_site_force_constant_N_per_m": {"In": 76, "Sb": 72, "Te": 72}, "rms_displacement_along_one_axis_at_298_K_Å": {"In": 0.142, "Sb": 0.121, "Te": 0.119}, "rms_displacement_along_one_axis_at_0_K_Å": {"In": 0.047, "Sb": 0.043, "Te": 0.042}, "rms_displacement_by_axis_at_298_K_Å": {"In": {"c": 0.164, "perpendicular to c": 0.13}, "Sb": {"c": 0.135, "perpendicular to c": 0.113}, "Te": {"c": 0.125, "perpendicular to c": 0.116}}}, "ground_state": {"method": "r²SCAN+rVV10", "program": "dft", "energy_above_hull_meV_per_atom": 15, "magnetic_order": "none"}, "notes_on_the_results": {"notes": ["The optical frequencies at Γ are without the shift of the longitudinal modes, which takes none above the highest.", "The zone's boundary is listed only where a wave doubles the cell. The softest mode there has 50% of its kinetic energy on Te, 29% on In and 20% on Sb, and moves the atoms mostly perpendicular to c.", "The spectrum has no gap wider than 6 cm⁻¹.", "The displacements are rough, since they rest on long waves that slide layers, chains or molecules past one another."]}, "run_times": {"this_property": ["r²SCAN+rVV10 single point (5 atoms, 392 k-points): 14 s on 4 vCPUs (AMD EPYC).", "r²SCAN+rVV10 single point, 35 runs: from 10 s (5 atoms, 392 k-points) to 86 s (10 atoms, 196 k-points) on 16 vCPUs, summing to 13 min.", "r²SCAN DFPT permittivity and Born charges with their ground state (5 atoms, 338 k-points, 968-point k-mesh for the density and further k-points of its own for the field's response): 3.9 min on 4 vCPUs (Intel Xeon 6975P-C).", "phonopy, phonon spectrum and thermal properties from given force constants (5 atoms): 2 s on 4 vCPUs (AMD EPYC).", "phonopy, phonon density of states from given force constants (5 atoms): 2 s on 4 vCPUs (AMD EPYC).", "phonopy, phonon dispersion from given force constants (5 atoms): 1 s on 4 vCPUs (AMD EPYC).", "Together these used 3.7 vCPU-hours."]}}